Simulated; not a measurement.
{"formula": "Pt2ZnIn2", "space_group": "P-3m1", "property": "optical response and colour of a metal", "method": {"name": "r²SCAN", "program": "dft", "known_error": "In our tests on 21 metals, its reflectance near 633 nm missed the measured one by 4 percentage points in the median, but by 19 to 28 in copper, TiN and AuAl₂, and in an earlier test by 38 in VN."}, "notes": ["The spectrum is that of independent particles, without local fields or spin–orbit coupling. The free electrons' damping isn't calculated, but taken as 0.1 eV. The transitions between bands are smeared by 0.1 eV, and their lifetimes, which would smooth peaks and dips, are left out.", "A reflectance is a flat surface's at normal incidence, and the colour is that of its mirror reflection in daylight. They and ε are means over polarisations. The film is free-standing and has that mean ε, and the sunlight is AM1.5G. The sphere is far smaller than the wavelength, and a value for a range is a mean over photon energy. The dip is the lowest clear local minimum from 390 to 750 nm, and its place is only rough.", "The lowest plasmon is taken as the first energy at which ε₁ rises through zero with an ε₂ under 2, or under 5 if that zero is sharp. The strongest peak of energy loss can lie far higher. Over 8 eV ε₁ often grazes zero, so the plasmon can be many eV wide, and another zero could have counted. Its energy hasn't been tested against measurement."], "values": {"unscreened_plasma_energy_of_free_electrons_eV": 6.38, "least_unscreened_plasma_energy_over_polarisations_eV": 5.7, "polarisation_of_plasmon_and_onset": "across c", "lowest_plasmon_eV": 12.62, "interband_onset_eV": null, "reflectance_percent": {"450 nm": 54, "550 nm": 46, "633 nm": 39, "650 nm": 41}, "permittivity_at_633_nm": {"ε1": 3.5, "ε2": 9.1}, "dip_in_reflectance": {"wavelength_nm": 620, "reflectance_percent": 39}, "interband_ε2": {"0.5 eV": 20, "0.75 eV": 22, "1 eV": 16, "1.25 eV": 13, "1.5 eV": 8.9, "2 eV": 9.1, "3 eV": 15, "5 eV": 7.1}, "colour_CIELAB": {"L*": 73, "a*": -4, "b*": -9, "C*": 10}, "sunlight_absorbed_by_an_opaque_piece_percent": 39, "daylight_through_a_10_nm_film_percent": 30, "width_of_hyperbolic_range_eV": 0.0, "absorption_of_a_small_sphere_in_water_um2_per_um3": {"400 to 700 nm": 17, "700 to 1350 nm": 8.1}, "mean_interband_ε2_from_800_to_2500_nm": 16}, "structure": {"cell": {"a": 4.384, "c": 5.581}, "sites": [["Pt", "2d", "1/3", "2/3", 0.1542], ["Zn", "1a", 0, 0, 0], ["In", "2d", "1/3", "2/3", 0.6504]], "relaxed_in": "r²SCAN", "starting_structure": "a calculated one from the Alexandria database"}, "ground_state": {"method": "r²SCAN", "program": "dft", "energy_above_hull_meV_per_atom": 30, "magnetic_order": "none"}, "notes_on_the_results": {"notes": ["The free electrons' plasma energy is 6.38 eV (6.7 across c and 5.7 along c). The plasmon is given for light polarised across c, where the crystal conducts best. That polarisation's ε₁ first rises through zero at 1.97 eV, but with an ε₂ of 8.6 that is too damped to count as a plasmon. The lowest zero that is sharp, or has little loss, is the plasmon at 12.62 eV.", "Up to 8 eV, the mean ε₂ of the transitions between bands has local peaks of 25 at 0.6 eV and 20 at 2.5 eV. For light polarised across c, the ε₂ of the transitions between bands is already over 1 at 0.3 eV, the lowest energy that is looked at, so no onset is given. A clear window, in which it stays under 1 just above the plasmon, is looked for only where the plasmon lies under 5 eV.", "At 633 nm, by axis, ε is −0.33 + 8.5i across c and 11 + 10i along c. Depending on the polarisation, it reflects 40% across c and 38% along c, a contrast of 2 points.", "Between 0.5 and 5 eV, a small sphere of it in water absorbs with its most prominent peak at 1.84 eV, where its cross-section for each volume is 19 μm² per μm³ and ε is −3.4 + 8.0i for the polarisation that absorbs most. By 5 eV that cross-section has risen further, to 64. The sphere's plasmon needs ε₁ near −3.5 and a small ε₂.", "From 4.06 eV to 4.87 eV, ε₁ is negative for one polarisation and positive for another, and that is the widest of several such stretches. But to count as hyperbolic it has to be larger in size than ε₂ in both, and no such range is 0.05 eV wide. Within that stretch it comes nearest at 4.36 eV, where ε is 1.0 + 7.1i across c and −2.0 + 6.1i along c."]}, "run_times": {"this_property": ["r²SCAN single point with independent-particle optics (5 atoms, 800 k-points, 76 bands, k·p interpolation between the k-points): 42 s on 4 vCPUs (AMD EPYC)."]}}